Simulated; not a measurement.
{"formula": "Bi5CuS8", "space_group": "F-43m", "property": "refractive index and optical absorption", "method": {"name": "r²SCAN+rVV10 by independent particles, moved to HSE06's gap, without excitons, local fields, phonons or spin–orbit coupling", "program": "dft", "known_error": "In our tests on 54 crystals with direct gaps over 1.2 eV, it missed the refractive index measured below the gap by 3% on average, while Abbe numbers were about a quarter too high, and absorption near the edge was often only half the measured."}, "notes": ["If p, d or f levels of Bi form a band edge, spin–orbit coupling mixes them, which can brighten a weak or forbidden transition, though not one that parity forbids.", "The onsets share the error of HSE06's gap. In our tests on 56 compounds of Tl, Pb or Bi, HSE06 without spin–orbit coupling missed the measured gap by 0.5 eV on average, and was usually too wide.", "The remaining notes are on the crystal's structure and ground state.", "r²SCAN+rVV10 puts Cu's and Ag's filled d levels too high, so such a compound's gap is typically 0.6 to 1.1 eV too narrow, and can close.", "With spin–orbit coupling a gap in r²SCAN+rVV10 is usually too narrow, so it needn't be nearer the real one than the gap without."], "caution": "Some of these results are doubtful; see the notes after them.", "structure": {"cell": {"a": 11.387}, "sites": [["Bi", "4a", 0, 0, 0], ["Bi", "16e", 0.6191, 0.6191, 0.6191], ["Cu", "4c", 0.25, 0.25, 0.25], ["S", "16e", 0.3711, 0.3711, 0.3711], ["S", "16e", 0.8657, 0.8657, 0.8657]], "relaxed_in": "r²SCAN+rVV10", "starting_structure": "a calculated one from the Alexandria database"}, "values": {"refractive_index_at_long_wavelengths": 3.29, "electronic_permittivity": 10.8, "refractive_index_at_589_nm": 4.69, "abbe_number": null, "onset_of_direct_absorption_at_1_per_μm_eV": 1.94, "onset_above_band_gap_eV": 0.19, "onset_of_direct_absorption_at_10_per_μm_eV": 2.12, "direct_absorption_at_589_nm_per_μm": 7.2, "efficiency_of_an_ideal_solar_cell_0.5_μm_thick_by_direct_absorption_percent": 21.2}, "ground_state": {"method": "r²SCAN+rVV10", "program": "dft", "energy_above_hull_meV_per_atom": 91, "magnetic_order": "none"}, "notes_on_the_results": {"notes": ["Every transition is moved up by 0.55 eV, which makes the least direct gap 1.91 eV, as in HSE06. The band gap in HSE06 is 1.75 eV, and without phonons nothing is absorbed between the two.", "The transition across r²SCAN+rVV10's least direct gap, at L, is weak: its Kane energy 2|p|²/m is 0.34 eV, as a mean over polarisations. The first transition at that point whose mean Kane energy is 1 eV or more lies 0.19 eV higher.", "Up to 9 eV, the mean ε₂, smoothed by 0.1 eV, has peaks of 11 at 2.4 eV, 18 at 4.0 eV and 15 at 5.3 eV.", "Light of 589 nm lies above the direct gap, so the index there is the real part of a complex one, which we haven't tested and which can change fast with the wavelength. The index doesn't rise from 656 nm to 486, where it is 4.03 and 3.53, so it has no Abbe number.", "Sunlight (AM1.5G) offers 21.0 mA/cm² above the band gap of 1.75 eV, of which a film 500 nm thick on a mirror, with no reflection at its front, absorbs 15.9 by direct transitions. With only the radiative loss of a perfect absorber with that gap, a film's efficiency would be 21.2%.", "Spin–orbit coupling, which is left out, narrows the least direct gap by 0.48 eV, and may move the onsets by as much. The absorption at 589 nm could then be much stronger. A solar cell's efficiency could be far from this one.", "The remaining notes are on the crystal's structure and ground state.", "Another structure of this formula, one from the Materials Project in space group C2, lies 80 meV per atom below the crystal."]}, "run_times": {"this_property": ["HSE06 single point with band energies (14 atoms, 4×4×4 k-mesh, bands at 3 k-points): 39 s on 16 vCPUs (AMD EPYC).", "r²SCAN+rVV10 single point with independent-particle optics (14 atoms, 4×4×4 k-mesh, 138 bands, k·p interpolation between the k-points): 39 s on 4 vCPUs (AMD EPYC).", "r²SCAN+rVV10 single point with independent-particle optics (14 atoms, 4×4×4 k-mesh, 1 k-point for the optics, 22 empty bands): 30 s on 4 vCPUs (AMD EPYC).", "Together these used 15 vCPU-minutes."]}}